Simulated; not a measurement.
{"material": "amorphous WO₃", "defect": "H in place of O", "method": "These results are calculated by density functional theory, in the hybrid HSE06 unless a key names another functional. The film is modelled by 6 periodic cells, with no surface, which were chosen from 7 for a low energy and a wide gap. First the learned potential PET-MAD-S 1.6 quenched them from the melt at about 70 K/ps, with springs to keep hot anions from pairing. r²SCAN then aged each by keeping whichever of over 100 local disturbances lowered it, and r²SCAN+rVV10 relaxed it to zero stress. Plain r²SCAN then relaxed its atoms once more. Each site is a random O atom of a cell. The film only relaxes about the defect, and isn't melted or annealed with it, so an impurity that was there during growth may be bonded otherwise. Our plane-wave PAW DFT code relaxed each charge at fixed volume and spin, first in r²SCAN (500 eV) from distorted starts and from the neighbouring charges' structures, and then in HSE06 (450 eV) from the best of those, at Γ. Spin–orbit coupling and zero-point motion are left out. Charged cells have Kumagai and Oba's correction, and vertical levels that of Gake et al., both in our own code, with the film's dielectric constants from perturbation theory in r²SCAN, at Γ in one to three of its cells.", "known_error": "In our tests, mostly on vacancies, H and main-group guests in oxides and nitrides, a site's thermodynamic level in HSE06 moved by 0.05 eV in VASP at the same structures (root mean square), by 0.2 in a cell four times as large, and by 0.2 with 60% more starts, which moved a mean of six sites by 0.1. Most hardly moved, and a few by 1 eV or more. Those starts moved HSE06's vertical levels by 0.4 eV, and formation energies in both HSE06 and r²SCAN by 0.2, apart from two sites in Si₃N₄. Where we compared them, HSE06's gaps of such cells lay from about 1.5 eV under measured ones (SiO₂ and AlN) to about 1 over (Nb₂O₅), so whether a level near an edge is in a real film's gap isn't settled.", "check_against_measurements": "In HSE06, eleven vertical levels in amorphous oxides were 0.9 eV from measured absorption, photoemission and detrapping energies (root mean square), which misses our bar of 0.6, though an absorption also has the attraction that these leave out. The error in a change was 1.2 eV, against 2.1 for predicting none. HSE06's thermodynamic levels in two silicate glasses failed against redox potentials in melts: under 80% of pairs were in order, and changes were worse than predicting none. A melt compensates each charge and these cells don't, and the errors follow the defect's charge, by about 1 eV for each unit.", "definitions": "A level is the Fermi level at which two relaxed charges are equal in energy, whatever barrier lies between them. A vertical level keeps the atoms of its first charge, and has no attraction between electron and hole. Each method's edges are its own highest filled and lowest empty levels of the same cell with nothing added. They can be tail states, and they and the film's own traps can lie on the miscoordinated atoms that a fast quench leaves. U is the level at which a charge gains an electron less that at which it loses one. It is given only at sites where every carrier is on or beside the defect, so its mean needn't be the difference of the mean levels. A carrier counts as spread if under about half of it lies in a sphere of 15 atoms' volume. So small a cell can't hold a shallow, hydrogen-like state. A state with no unpaired electron is spin-restricted. Each method has its own state of each charge, which is the lowest that it found, except that one with a spread carrier has to be 0.7 eV lower to count, and one with a carrier trapped elsewhere 0.5 eV. Charges that weren't tried can be lower, as the film itself can trap further carriers. A bond is any contact within 0.45 Å of the covalent radii's sum that no third atom bridges at over 80°. Formation energies have the Fermi level at the method's own valence edge, and exchange atoms with H₂ molecules and O₂ molecules. They leave out what the glass itself gained, where undoing the defect shows a gain. An atom's spin or share is that in its Voronoi cell.", "charges_tried": ["+1", "0", "−1"], "site": "4 of 6", "place_angstrom": [0.25, 7.52, 7.42], "bonds_of_the_O_that_was_there_in_r2scan": "W at 1.90, W at 1.91 Å", "the_host_cells_atoms_by_number_of_bonds_in_r2scan": {"O": {"1": 19, "2": 57, "3": 5}, "W": {"4": 2, "5": 10, "6": 15}}, "structure_before_relaxing_made_from_the_r2scan_host": {"lattice_angstrom": [[11.431, 1.325, -2.055], [1.124, 13.928, 0.415], [-1.978, 0.511, 13.514]], "positions_angstrom": {"O1": [3.2, 6.25, 3.5], "O2": [7.05, 8.84, 0.23], "O3": [9.49, 2.51, 4.41], "O4": [0.54, 2.2, 6.27], "O5": [6.34, 2.39, -1.17], "O6": [10.69, 13.88, 4.27], "O7": [8.64, 14.05, 0.04], "O8": [5.62, 5.25, 11.25], "O9": [0.98, 9.41, 4.62], "O10": [8.27, 1.35, 2.01], "O11": [3.56, 6.27, 8.43], "O12": [8.55, 11.13, 5.32], "O13": [7.26, 13.14, 9.06], "O14": [10.4, 10.38, 7.37], "O15": [6.37, 2.67, 10.23], "O16": [5.33, 1.61, 7.97], "O17": [4.33, 9.61, 0.04], "O18": [4.48, 1.86, 2.09], "O19": [3.82, 9.11, 11.07], "O20": [3.67, 11.25, 3.36], "O21": [5.76, 5.22, 2.84], "O22": [-1.03, 11.6, 11.12], "O23": [11.24, 13.14, 6.63], "O24": [1.69, 2.3, 2.77], "O25": [0.17, 7.89, 0.88], "O26": [0.58, 6.69, 4.61], "O27": [1.44, 10.35, 10.63], "O28": [2.45, 7.39, 6.14], "O29": [1.41, 13.64, 7.34], "O30": [6.01, 12.01, 4.44], "O31": [4.66, 12.46, 0.79], "O32": [6.53, 11.62, 7.15], "O33": [4.87, 10.56, 9.06], "O34": [4.22, 13.76, 3.25], "O35": [3.7, 3.9, 9.62], "O36": [6.01, 10.63, 2.2], "O37": [5.68, 4.47, 7.84], "O38": [2.9, 1.15, 5.2], "O39": [2.17, 9.23, 2.4], "O40": [11.5, 11.4, 4.9], "O41": [1.48, 4.35, 5.12], "O42": [3.83, 5.21, 6.0], "O43": [-1.5, 8.32, 5.34], "O44": [10.07, 16.51, 0.05], "O45": [10.23, 1.67, 7.07], "O46": [4.93, 12.65, 12.96], "O47": [3.14, -0.08, 7.71], "O48": [6.78, 2.59, 3.75], "O49": [1.82, 11.63, 5.4], "O50": [3.94, 4.29, 1.57], "O51": [3.28, 2.9, 7.21], "O52": [2.55, 8.77, 8.72], "O53": [7.66, 11.94, 13.48], "O54": [3.45, 11.89, 10.87], "O55": [3.1, 14.53, 11.92], "O56": [1.32, 12.4, 12.23], "O57": [5.68, 14.54, 10.8], "O58": [2.41, 15.31, 9.29], "O59": [2.36, 11.25, 8.11], "O60": [0.99, 11.76, 2.71], "O61": [1.59, 10.38, 0.25], "O62": [7.95, 1.19, 8.62], "O63": [6.45, 11.77, 10.97], "O64": [7.92, 1.33, 5.91], "O65": [6.55, 3.11, 1.23], "O66": [6.94, -0.07, 11.0], "O67": [8.9, 12.85, 7.01], "O68": [6.73, 13.31, 2.24], "O69": [5.19, 7.74, 2.18], "O70": [1.44, 5.14, 7.63], "O71": [2.03, 8.49, -1.16], "O72": [3.29, 6.58, 13.56], "O73": [4.15, 3.15, 4.1], "O74": [2.82, 6.93, 0.98], "O75": [1.2, 6.7, 9.9], "O76": [-1.05, 4.84, 6.06], "O77": [6.34, 14.09, 6.29], "O78": [-0.59, 3.18, 8.2], "O79": [7.76, 10.2, 9.12], "O80": [8.13, 13.72, 4.56], "W81": [-0.1, 1.39, 7.91], "W82": [6.54, 11.37, 9.06], "W83": [9.46, 15.22, 4.28], "W84": [5.48, 3.41, 2.76], "W85": [1.13, 11.89, 7.05], "W86": [3.16, 12.92, 12.4], "W87": [1.75, 8.44, 0.72], "W88": [5.01, 3.72, 10.87], "W89": [3.12, 1.65, 3.37], "W90": [6.05, 0.86, 9.54], "W91": [7.59, 1.82, 0.3], "W92": [2.4, 5.95, 5.01], "W93": [10.13, 11.55, 6.18], "W94": [0.28, 10.89, 12.04], "W95": [0.15, 8.14, 5.63], "W96": [5.65, 9.17, 1.14], "W97": [1.84, 7.11, 8.4], "W98": [6.77, 12.91, 12.43], "W99": [3.19, 10.18, 9.94], "W100": [3.9, 1.12, 6.79], "W101": [1.99, 10.71, 3.57], "W102": [5.31, 12.41, 2.5], "W103": [9.91, 14.45, 7.63], "W104": [0.3, 4.03, 6.68], "W105": [4.0, 4.58, 7.75], "W106": [4.41, 6.02, 1.5], "W107": [7.2, 12.54, 5.62], "H108": [0.25, 7.52, 7.42]}}, "gap_in_hse06_ev": 3.85, "gap_in_r2scan_ev": 2.79, "levels": [{"charges": "+1/0", "above_valence_edge_in_hse06_ev": 3.42, "below_conduction_edge_in_hse06_ev": 0.44, "above_valence_edge_in_r2scan_ev": 2.61, "notes_on_hse06": ["Here the spin changes on the atoms beside the H, and hardly on the H itself."]}, {"charges": "0/−1", "above_valence_edge_in_hse06_ev": 3.82, "below_conduction_edge_in_hse06_ev": 0.03, "above_valence_edge_in_r2scan_ev": 3.06, "notes_on_hse06": ["Here the spin changes on the atoms beside the H, and hardly on the H itself."]}], "vertical_levels": [{"from_charge": "0", "to_charge": "+1", "above_valence_edge_in_hse06_ev": 2.17, "below_conduction_edge_in_hse06_ev": 1.68}, {"from_charge": "−1", "to_charge": "0", "above_valence_edge_in_hse06_ev": 2.39, "below_conduction_edge_in_hse06_ev": 1.46}], "u_by_charge_in_hse06_ev": {"0": 0.4}, "states_in_hse06": [{"charge": "+1", "unpaired_electrons": 0, "lowest_of_the_charges_tried_at_fermi_levels": "below 3.42 eV", "formation_energy_in_hse06_ev": 0.52, "formation_energy_in_r2scan_ev": 1.52, "correction_included_in_hse06_ev": 0.02, "bonds_of_the_added_H": "W at 1.85, W at 1.91 Å", "unpaired_electrons_tried_in_either_method": [0], "starts": {"HSE06": 1, "r²SCAN": 7}, "largest_force_ev_per_angstrom": 0.026, "relaxed_positions_of_atoms_that_moved_over_0.15_angstrom": {"O1": [3.1, 6.08, 3.5], "O5": [6.59, 2.55, -1.21], "O8": [6.11, 5.27, 11.19], "O9": [0.58, 9.58, 4.51], "O11": [3.34, 6.15, 8.46], "O15": [6.6, 2.63, 10.23], "O17": [4.28, 9.53, 0.17], "O26": [0.62, 6.87, 4.48], "O28": [2.13, 7.5, 6.21], "O35": [4.13, 4.02, 9.54], "O37": [5.81, 4.69, 7.5], "O41": [1.34, 4.36, 5.03], "O42": [3.63, 5.41, 6.05], "O43": [-1.35, 7.97, 5.85], "O44": [10.23, 16.48, 0.18], "O51": [3.43, 3.0, 7.17], "O58": [2.31, 15.5, 9.25], "O70": [0.89, 5.47, 7.37], "O75": [0.93, 6.78, 9.74], "O76": [-1.33, 4.63, 5.71], "O78": [-0.8, 3.22, 8.06], "W88": [5.36, 3.8, 10.84], "W92": [2.2, 5.93, 4.94], "W95": [0.31, 8.27, 5.69], "W104": [0.01, 4.09, 6.56], "W105": [4.14, 4.62, 7.66], "H108": [0.27, 7.84, 7.55]}}, {"charge": "0", "unpaired_electrons": 1, "carriers": "on or beside the defect", "lowest_of_the_charges_tried_at_fermi_levels": "above 3.42 eV and below 3.82 eV", "formation_energy_in_hse06_ev": 3.94, "formation_energy_in_r2scan_ev": 4.13, "bonds_of_the_added_H": "W at 1.85, W at 1.87 Å", "atoms_with_most_spin": [{"atom": "W97", "spin": 0.67, "from_the_added_atom_angstrom": 1.8, "bonds": "O at 1.67, H at 1.85, O at 1.95, O at 1.96, O at 2.10, O at 2.22 Å"}], "other_minima": [{"uncorrected_energy_over_this_in_hse06_ev": 0.23, "unpaired_electrons": 1}], "unpaired_electrons_tried_in_either_method": [1], "starts": {"HSE06": 3, "r²SCAN": 10}, "largest_force_ev_per_angstrom": 0.032, "relaxed_positions_of_atoms_that_moved_over_0.15_angstrom": {"O1": [3.07, 6.13, 3.5], "O2": [7.08, 8.83, 0.41], "O5": [6.53, 2.53, -1.2], "O8": [5.96, 5.28, 11.16], "O9": [0.64, 9.56, 4.52], "O14": [10.32, 10.35, 7.24], "O15": [6.55, 2.65, 10.22], "O17": [4.37, 9.54, 0.17], "O26": [0.56, 6.82, 4.53], "O28": [2.13, 7.47, 6.2], "O35": [4.0, 3.94, 9.55], "O36": [5.96, 10.59, 2.35], "O37": [5.79, 4.77, 7.63], "O41": [1.34, 4.34, 5.0], "O42": [3.64, 5.38, 6.02], "O43": [-1.38, 8.03, 5.83], "O44": [10.19, 16.53, 0.18], "O47": [3.07, 0.14, 7.78], "O51": [3.39, 3.03, 7.16], "O58": [2.27, 15.52, 9.26], "O70": [0.95, 5.37, 7.37], "O75": [0.87, 6.77, 9.76], "O76": [-1.32, 4.62, 5.69], "O78": [-0.82, 3.21, 8.02], "W88": [5.26, 3.78, 10.83], "W92": [2.2, 5.92, 4.96], "W95": [0.29, 8.25, 5.69], "W96": [5.67, 9.13, 1.28], "W97": [1.69, 7.08, 8.34], "W99": [3.21, 10.03, 9.95], "W104": [0.02, 4.04, 6.53], "W105": [4.11, 4.69, 7.71], "H108": [0.23, 7.87, 7.52]}}, {"charge": "−1", "unpaired_electrons": 0, "carriers": "on or beside the defect", "lowest_of_the_charges_tried_at_fermi_levels": "above 3.82 eV", "formation_energy_in_hse06_ev": 7.76, "formation_energy_in_r2scan_ev": 7.19, "correction_included_in_hse06_ev": 0.04, "bonds_of_the_added_H": "W at 1.90, W at 1.95 Å", "other_minima": [{"uncorrected_energy_over_this_in_hse06_ev": -0.35, "unpaired_electrons": 2, "carriers": "some trapped elsewhere in the film"}, {"uncorrected_energy_over_this_in_hse06_ev": -0.08, "unpaired_electrons": 0, "carriers": "some trapped elsewhere in the film"}], "unpaired_electrons_tried_in_either_method": [0, 2], "starts": {"HSE06": 3, "r²SCAN": 15}, "largest_force_ev_per_angstrom": 0.035, "relaxed_positions_of_atoms_that_moved_over_0.15_angstrom": {"O1": [2.72, 6.37, 3.6], "O2": [6.99, 8.6, 0.42], "O4": [0.43, 2.33, 6.27], "O5": [6.47, 2.61, -1.26], "O7": [8.63, 14.19, -0.02], "O8": [5.91, 5.33, 11.04], "O9": [0.87, 9.57, 4.6], "O11": [3.34, 6.1, 8.41], "O14": [10.6, 10.34, 7.34], "O15": [6.57, 2.67, 10.2], "O17": [4.33, 9.46, 0.17], "O18": [4.34, 1.8, 2.12], "O21": [5.59, 5.12, 2.94], "O24": [1.58, 2.14, 2.89], "O26": [0.23, 6.97, 5.01], "O28": [2.32, 7.45, 6.31], "O35": [4.03, 3.91, 9.47], "O37": [5.68, 4.64, 7.36], "O38": [2.88, 1.01, 5.26], "O40": [11.73, 11.53, 4.88], "O41": [1.03, 4.47, 5.0], "O42": [3.42, 5.2, 5.95], "O43": [-1.75, 8.88, 5.15], "O44": [10.06, 16.66, 0.19], "O50": [3.71, 4.26, 1.72], "O58": [2.35, 15.5, 9.26], "O59": [2.5, 11.37, 8.14], "O65": [6.37, 3.05, 1.23], "O69": [5.04, 7.64, 2.34], "O70": [0.92, 5.43, 7.39], "O72": [3.16, 6.45, 13.71], "O73": [4.07, 3.0, 4.17], "O75": [0.94, 6.81, 9.65], "O76": [-1.54, 4.71, 5.96], "O78": [-0.79, 3.22, 8.16], "W84": [5.37, 3.31, 2.83], "W85": [1.28, 11.99, 7.06], "W88": [5.25, 3.8, 10.77], "W89": [3.04, 1.51, 3.43], "W92": [1.9, 6.1, 5.09], "W93": [10.25, 11.46, 6.15], "W95": [-0.23, 8.65, 5.8], "W96": [5.61, 9.02, 1.3], "W97": [1.85, 7.22, 8.29], "W104": [-0.09, 4.14, 6.59], "W105": [4.01, 4.54, 7.54], "W106": [4.24, 5.95, 1.62], "H108": [0.22, 7.73, 7.46]}}]}